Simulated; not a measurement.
{"property": "local vibrational modes of a defect", "host": "germanium", "formula": "Ge", "defect": "N on a site of Ge paired with Si on a site of Ge", "symbol": "N_Ge–Si_Ge", "charge": "+1", "space_group_of_the_host": "Fd-3m", "series": ["Local modes of N on a site of Ge paired with another defect, in germanium", "Local modes of N_Ge–Si_Ge in germanium, by charge", "Local modes of N_Ge–Si_Ge(+1) across hosts"], "method": "Every value is calculated by DFT, and not measured, in the plane-wave PAW program VASP 6.6.1, and is in the meta-GGA r²SCAN unless it's under another method's name. The cell has 64 sites, on the measured lattice (at 298 K, doi:10.1107/S0021889875010965), with a shifted 2×2×2 k-mesh, a cutoff of 500 eV and the PAW files Ge_d, N_GW_new and Si. Its charge has a uniform background, and its forces no correction for that. Each run began with a rough one in PBEsol, from neutral atoms, whose mismatch in charge can set off a BRMIX warning there. The form and spin that it starts from were the lowest at this charge in HSE06, in a search of many sites, shapes and spins in our DFT code, on an earlier build, in which this charge is stable for some Fermi levels. That leaves out states whose carrier spreads into the host's bands. Such a search misses a lower form in about 4% of cases. r²SCAN relaxed that start, and moved each light atom (Si#2 and N#1) by ±0.02 Å along three axes. The other force constants began as the perfect supercell's in r²SCAN, with guessed springs for new bonds. Those that a local mode needs were then calculated, by further moves along it, until at least 95% of it lay along calculated moves. That analysis is by our own code. To compare methods, r²SCAN, the screened hybrid HSE06 and the GGAs PBEsol and RPBE were each set to relax the defect in a cell of 64 sites with one k-point, and to move it there along the highest of those modes, up to three (only the highest of a degenerate set), allowing for a small change in their shape. All keep that one lattice. Each method's own would change its values. There is no dispersion term, spin–orbit coupling, temperature or zero-point expansion of the lattice.", "lab_check": "For modes of heavier atoms, r²SCAN passed a check against 45 measured lines in semiconductors, with none in an oxide. It found no mode for one. Its harmonic values of the rest were 2.0% off on average and 9% at worst, and its changes between defects in one host were 8% off, with the right sign in 269 of the 270 that were over 3%. HSE06 was about 2% off, and PBEsol and RPBE 3 to 4% too low. Over both H and heavier atoms, 45 isotope shifts were 4.6% off. Most of the measured lines were read in abstracts, reviews and tables, and no mode in a gap of the host's bands was among them.", "known_error": "No larger cell was tried in this host. In silicon, a cell of this size with this k-mesh mostly gave wavenumbers up to 3% lower than one of 216 sites, and another structure for H beside Pt or Ag. Harder PAW files at 950 eV changed 115 defects' modes by 0.5% on average and 7% at most. Moving every atom changed three defects' by at most 0.2%. A mode near a band's edge can count as local in one cell and not in another, and one can be missed if it's weakly localised, above all in a gap, or if it lies mostly on a displaced neighbour. Under 1,000 cm⁻¹ HSE06's values, which come from its forces, are now and then rough. ", "definitions": "A local mode here lies outside the perfect crystal's phonon bands (over 1% above their top, or in a gap and 2.5% clear of them), and has at least 30% of its kinetic energy on the light atoms and their neighbours. The defect's other atoms may have modes of their own, which are given apart, and only where they were calculated and lie over 2% above the bands. The point group is that of the atoms within about 3 Å of the defect, to 0.05 Å. Modes that it makes degenerate are given as one, at their mean, since the cell's shape and its k-points can split them, and can lower the point group too. Wavenumbers are harmonic unless they're called anharmonic, and are for each element's commonest isotope. Whether a mode shows in infrared absorption or Raman scattering isn't calculated. A light atom's force constants and own wavenumbers are with every other atom held, along its three principal axes, and aren't lines of a spectrum. Its quartiles are those of the wavenumbers among which its kinetic energy along that axis is shared once all atoms move. Inside the host's bands these are rough, since they rest mostly on the perfect crystal's force constants, and are no sharp lines. A small v is a vacancy.", "notes": ["In the search this charge was stable over less than 0.15 eV of Fermi levels in HSE06 and not stable in r²SCAN, so it may not occur in equilibrium."], "structure_in_r²SCAN": {"shape": "One N lies on a 4-fold site of Ge, with 1 Si at 1.91 Å and 3 Ge at 2.20 Å. One Si lies 0.42 Å from a 4-fold site of Ge, with 1 N at 1.91 Å and 3 Ge at 2.48 Å. Those two atoms are 1.91 Å apart.", "point_group": "C3v", "atoms_Å": {"N#1": "0.000 0.000 0.000", "Si#2": "1.103 1.104 -1.103", "Ge#3": "-1.305 -1.305 -1.203", "Ge#4": "1.204 -1.306 1.306", "Ge#5": "-1.305 1.204 1.306", "Ge#6": "2.648 2.648 0.070", "Ge#7": "2.648 -0.070 -2.648", "Ge#8": "-0.070 2.648 -2.648"}, "largest_force_left_eV/Å": 0.004}, "electrons_in_r²SCAN": {"net_spin_μB": 0, "least_gap_within_one_spin_at_the_k_point_eV": 0.35, "energies_of_other_net_spins_above_it_unrelaxed_with_64_sites_and_one_k_point_eV": {"2 μB": 0.31}}, "top_of_the_host's_phonon_bands_in_r²SCAN": "297 cm⁻¹, from the force constants of a perfect cell of 216 sites.", "local_modes": [{"r²SCAN_wavenumber_cm⁻¹": 491, "degeneracy": 1, "lies": "65% above the host's phonon bands", "motion": "It's shared by N#1 and Si#2.", "shares_of_its_kinetic_energy": {"N#1": 0.75, "Si#2": 0.23}, "moves_for_a_longest_of_1": {"N#1": "-0.58 -0.58 0.57", "Si#2": "0.23 0.23 -0.23"}, "changes_of_bonds_with_those_moves": {"N#1–Si#2": 1.39, "Si#2–Ge#6": -0.19, "Si#2–Ge#7": -0.19, "Si#2–Ge#8": -0.19, "N#1–Ge#3": -0.37, "N#1–Ge#4": -0.36, "N#1–Ge#5": -0.36}, "direction_of_N#1's_move": "0° from a ⟨111⟩ direction", "isotopes_in_r²SCAN": [{"change": "³⁰Si in place of ²⁸Si at Si#2", "wavenumber_cm⁻¹": 487, "shift_cm⁻¹": -3.7}, {"change": "¹⁵N in place of ¹⁴N at N#1", "wavenumber_cm⁻¹": 478, "shift_cm⁻¹": -12.3}], "by_method_with_64_sites_and_one_k_point_cm⁻¹": {"r²SCAN": 486, "HSE06": 495, "PBEsol": 482, "RPBE": 493, "r²SCAN with harder PAW files at 950 eV": 479}, "methods'_range_as_%_of_their_mean": 2.7}, {"r²SCAN_wavenumber_cm⁻¹": 400, "degeneracy": 2, "split_in_this_cell_into_cm⁻¹": [400, 400], "lies": "35% above the host's phonon bands", "motion": "It's shared by N#1 and Si#2.", "shares_of_its_kinetic_energy": {"Si#2": 0.48, "N#1": 0.43}, "isotopes_in_r²SCAN": [{"change": "³⁰Si in place of ²⁸Si at Si#2", "wavenumber_cm⁻¹": 394, "shift_cm⁻¹": -6.3}, {"change": "¹⁵N in place of ¹⁴N at N#1", "wavenumber_cm⁻¹": 395, "shift_cm⁻¹": -5.5}], "by_method_with_64_sites_and_one_k_point_cm⁻¹": {"r²SCAN": 400, "HSE06": 415, "PBEsol": 381, "RPBE": 393, "r²SCAN with harder PAW files at 950 eV": 399}, "methods'_range_as_%_of_their_mean": 8.6}, {"r²SCAN_wavenumber_cm⁻¹": 311, "degeneracy": 2, "split_in_this_cell_into_cm⁻¹": [311, 310], "lies": "5% above the host's phonon bands", "motion": "It's shared by N#1 and Si#2.", "shares_of_its_kinetic_energy": {"N#1": 0.37, "Si#2": 0.28, "Ge#6": 0.05, "Ge#8": 0.04, "Ge#7": 0.04, "Ge#5": 0.03, "Ge#4": 0.03, "Ge#3": 0.03}, "isotopes_in_r²SCAN": [{"change": "³⁰Si in place of ²⁸Si at Si#2", "wavenumber_cm⁻¹": 308, "shift_cm⁻¹": -3.2}, {"change": "¹⁵N in place of ¹⁴N at N#1", "wavenumber_cm⁻¹": 307, "shift_cm⁻¹": -4.0}], "by_method_with_64_sites_and_one_k_point_cm⁻¹": {"r²SCAN": 320, "HSE06": 332, "PBEsol": 308, "RPBE": 322, "r²SCAN with harder PAW files at 950 eV": 319}, "methods'_range_as_%_of_their_mean": 7.4}, {"r²SCAN_wavenumber_cm⁻¹": 309, "degeneracy": 1, "lies": "4% above the host's phonon bands", "motion": "It's shared by N#1 and Si#2.", "shares_of_its_kinetic_energy": {"Si#2": 0.48, "N#1": 0.14, "Ge#7": 0.06, "Ge#8": 0.05, "Ge#3": 0.04, "Ge#4": 0.04, "Ge#6": 0.04, "Ge#5": 0.04}, "moves_for_a_longest_of_1": {"N#1": "-0.43 -0.36 0.50", "Si#2": "-0.58 -0.54 0.62", "Ge#3": "0.12 0.11 -0.07", "Ge#4": "0.07 0.10 -0.13", "Ge#5": "0.11 0.07 -0.12", "Ge#6": "0.13 0.12 0.00", "Ge#7": "0.14 -0.02 -0.15", "Ge#8": "-0.01 0.13 -0.14"}, "changes_of_bonds_with_those_moves": {"N#1–Si#2": -0.25, "Si#2–Ge#6": 0.56, "Si#2–Ge#7": 0.68, "Si#2–Ge#8": 0.62, "N#1–Ge#3": -0.29, "N#1–Ge#4": -0.37, "N#1–Ge#5": -0.45}, "direction_of_Si#2's_move": "3° from a ⟨111⟩ direction", "isotopes_in_r²SCAN": [{"change": "³⁰Si in place of ²⁸Si at Si#2", "wavenumber_cm⁻¹": 304, "shift_cm⁻¹": -5.0}, {"change": "¹⁵N in place of ¹⁴N at N#1", "wavenumber_cm⁻¹": 308, "shift_cm⁻¹": -1.5}]}], "light_atoms_in_r²SCAN": [{"atom": "Si#2", "neighbours_Å": {"N#1": 1.911, "Ge#6": 2.479, "Ge#7": 2.479, "Ge#8": 2.479}, "principal_axes": [{"axis": "-0.55 -0.51 0.66", "force_constant_eV/Å²": 11.6, "own_wavenumber_cm⁻¹": 336, "quartiles_cm⁻¹": [270, 310, 310]}, {"axis": "0.34 0.58 0.74", "force_constant_eV/Å²": 11.6, "own_wavenumber_cm⁻¹": 335, "quartiles_cm⁻¹": [310, 310, 400]}, {"axis": "-0.76 0.63 -0.14", "force_constant_eV/Å²": 11.6, "own_wavenumber_cm⁻¹": 335, "quartiles_cm⁻¹": [310, 310, 400]}]}, {"atom": "N#1", "neighbours_Å": {"Si#2": 1.911, "Ge#3": 2.203, "Ge#4": 2.204, "Ge#5": 2.204}, "principal_axes": [{"axis": "-0.58 -0.58 0.57", "force_constant_eV/Å²": 10.2, "own_wavenumber_cm⁻¹": 445, "quartiles_cm⁻¹": [310, 490, 490]}, {"axis": "-0.80 0.52 -0.28", "force_constant_eV/Å²": 5.95, "own_wavenumber_cm⁻¹": 340, "quartiles_cm⁻¹": [310, 310, 400]}, {"axis": "0.14 0.62 0.77", "force_constant_eV/Å²": 5.9, "own_wavenumber_cm⁻¹": 339, "quartiles_cm⁻¹": [310, 310, 400]}]}], "bonds_by_method_with_64_sites_and_one_k_point_Å": {"N#1–Si#2": {"r²SCAN": 1.912, "HSE06": 1.917, "PBEsol": 1.915, "RPBE": 1.912, "r²SCAN with harder PAW files at 950 eV": 1.914}}, "host_crystal": {"primitive_cell_Å": ["0.0000 2.8289 -2.8289", "-2.8285 -2.8288 0.0000", "0.0000 2.8289 2.8289"], "supercell_matrices": {"64 sites": [[2, 4, 2], [2, 0, 2], [2, 0, -2]]}}, "run_times": ["r²SCAN relaxation, force constants and local modes, in VASP, in the small cell, on a 2×2×2 k-mesh (64 atoms): 7,951 s on 32 vCPUs (AMD EPYC).", "r²SCAN relaxation and displacements, in VASP, in the small cell (64 atoms): 1,993 s on 16 vCPUs (Intel Xeon).", "HSE06 relaxation and displacements, in VASP, in the small cell (64 atoms): 2,896 s on 32 vCPUs (Intel Xeon).", "PBEsol relaxation and displacements, in VASP, in the small cell (64 atoms): 908 s on 16 vCPUs (AMD EPYC).", "RPBE relaxation and displacements, in VASP, in the small cell (64 atoms): 668 s on 16 vCPUs (AMD EPYC).", "r²SCAN relaxation and displacements, in VASP, in the small cell, with harder PAW files at 950 eV (64 atoms): 4,167 s on 16 vCPUs (AMD EPYC).", "r²SCAN single point at another spin, in VASP, in the small cell (64 atoms): 113 s on 32 vCPUs (Intel Xeon)."]}